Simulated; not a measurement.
{"formula": "C4H5NO3", "space_group": "P2_12_12_1", "property": "relaxed structure and formation energy", "method": {"name": "r²SCAN+rVV10", "program": "dft", "known_error": "On molecular and organic crystals with hydrogen in our tests, none with a Hubbard U, it put 14 formation energies 0.1 eV per atom below their measured enthalpies, and made volumes 5% too small, on average. Its competing phases and elements may have used any of our builds. Put on one zero, their energies agreed within 0.13 meV per atom in nine of ten, but about one magnetic run in fifty ended in another state."}, "notes": ["A learned potential took the relaxation's first steps, and DFT finished it. No distortion of lower symmetry was looked for, except any that an order of spins or orbitals brings, so the crystal may be unstable against one.", "The hull is built from a list of measured and predicted phases of these elements, in the same method. Most of those were relaxed by a learned potential and then loosely by DFT, which in a few left the potential's cell as it was.", "The formation energy leaves out zero-point energy, which matters with so much hydrogen.", "The cohesive energy is relative to free atoms, and not to free molecules.", "An organic compound can lie far above the hull and still keep, since its bonds change only over high barriers.", "The groups are judged by their atoms' distances, and leave out bonds to metals.", "A label such as C1 counts that element's sites, in the structure's order.", "The formation energy is relative to graphite, H₂ molecules, O₂ molecules and N₂ molecules.", "In a crystal of molecules, the gap in r²SCAN+rVV10 was typically 35 to 45% narrower than by G₀W₀ in our tests."], "values": {"formation_energy_eV_per_atom": -0.445, "energy_above_hull_meV_per_atom": 297, "cohesive_energy_eV_per_atom": 4.74, "band_gap_eV": 4.62, "gap_is_direct": true, "least_direct_gap_eV": 4.62, "density_g_per_cm3": 1.66, "volume_Å3_per_atom": 8.84, "magnetic_order": "none", "covalent_groups_of_non_metals_per_formula_unit": {"C4H5NO3": 1}, "dimensions_of_bonding": 0, "is_polar": false, "nearest_neighbours_Å": {"H–O": 1.01, "C–H": 1.09, "C–O": 1.21, "O–N": 1.36}, "neighbours": {"C1 and C4": "2 H at 1.09 Å (108° apart) and 2 C at 1.50 to 1.53 Å (C–C–C 105°)", "C2 and C3": "1 O at 1.21 to 1.23 Å, 1 N at 1.36 to 1.39 Å and 1 C at 1.50 Å", "H1": "1 O at 1.01 Å, facing 1 O at 1.63 Å (O–H···O 161°)", "H2, H3, H4 and H5": "1 C at 1.09 Å", "O1": "1 H at 1.01 Å and 1 N at 1.36 Å", "O2 and O3": "1 C at 1.21 to 1.23 Å", "N": "1 O at 1.36 Å and 2 C at 1.36 and 1.39 Å"}, "lowest_mixture_of_other_formulas": [{"formula": "NH4HCO3", "space_group": "Pccn", "share_of_atoms": 0.769, "formation_energy_eV_per_atom": -0.965, "structure_is_from": "the Materials Project"}, {"formula": "C", "share_of_atoms": 0.231}], "energy_above_that_mixture_meV_per_atom": 297}, "measured": ["Measured at 133 K: a = 5.427 Å, b = 7.242 Å and c = 12.445 Å (Jones, Acta Crystallographica E, 2003; COD 2202407). The relaxed volume is 6.0% smaller. In the measured cell, the relaxed fractional coordinates put every atom but H within 0.13 Å of its measured place, and every H within 0.25 Å. A measured place of H is often rough, above all where it was found with X-rays, which hardly see H and put it too near the atom that it is bonded to.", "Measured: volume 9.41 Å³/atom (133 K, diffraction).", "Measured: volume 9.60 Å³/atom (295 K, diffraction)."], "structure": {"cell": {"a": 5.36, "b": 6.984, "c": 12.285}, "sites": [["C", "4a", 0.0384, 0.1011, 0.2059], ["C", "4a", 0.1433, 0.5761, 0.4731], ["C", "4a", 0.176, 0.9593, 0.1363], ["C", "4a", 0.1831, 0.6663, 0.3636], ["H", "4a", 0.0171, 0.7766, 0.9205], ["H", "4a", 0.0169, 0.5362, 0.217], ["H", "4a", 0.1684, 0.2174, 0.2242], ["H", "4a", 0.1404, 0.3847, 0.8306], ["H", "4a", 0.1972, 0.8208, 0.3734], ["O", "4a", 0.1581, 0.8521, 0.9532], ["O", "4a", 0.1384, 0.1346, 0.6598], ["O", "4a", 0.2404, 0.4053, 0.0568], ["N", "4a", 0.0609, 0.9541, 0.0373]], "relaxed_in": "r²SCAN+rVV10", "before_relaxation": {"source": "a measured one from the Crystallography Open Database", "space_group": "P2_12_12_1", "cell": {"a": 5.427, "b": 7.242, "c": 12.445}, "sites": [["C", "4a", 0.0234, 0.0929, 0.2038], ["C", "4a", 0.1549, 0.5788, 0.4739], ["C", "4a", 0.1582, 0.9579, 0.1329], ["C", "4a", 0.1938, 0.6623, 0.3647], ["H", "4a", 0.006, 0.782, 0.925], ["H", "4a", 0.0367, 0.5314, 0.2301], ["H", "4a", 0.1325, 0.1966, 0.2245], ["H", "4a", 0.1473, 0.3787, 0.8337], ["H", "4a", 0.1934, 0.7988, 0.3689], ["O", "4a", 0.1379, 0.8601, 0.95], ["O", "4a", 0.159, 0.1336, 0.6549], ["O", "4a", 0.2328, 0.397, 0.0563], ["N", "4a", 0.0422, 0.9569, 0.0356]]}}, "notes_on_the_results": {"notes": ["Its volume ends 6% smaller than in the measured structure from which it began. The calculation leaves out thermal and zero-point expansion.", "The strongest bonds, judged by their lengths, form separate C₄H₅O₃N groups, and the shortest contact between those is H–O at 1.63 Å. Between atoms other than H it is O–O at 2.60 Å.", "Another structure of this formula, a measured one (COD 2015322) in space group P2_1/c, made of separate C₄H₅O₃N molecules whose atoms are bonded differently, lies 80 meV per atom below the crystal. That structure has a formation energy of −0.525 eV per atom and 8.6 Å³ per atom, and is listed with 52 atoms in its primitive cell. On its own mesh of k-points, that structure's gap is 5.0 eV in r²SCAN+rVV10.", "The relaxed crystal is itself among the listed phases, and the Materials Project or the COD lists a sample in its space group.", "No moments survive from a start with parallel spins.", "The band gap is direct, at a point near k = (0.09, 0.03, 0). The conduction bands are as low at Γ, to within 0.01 eV. Here k is in the reciprocal axes of the conventional cell."]}, "run_times": {"relaxation_and_ground_state": ["The learned potential PET-MAD, first guess at the structure, which DFT may not use (52 atoms): 28 s on 4 vCPUs (AMD EPYC).", "r²SCAN+rVV10 single point (52 atoms, 16 k-points, spin-polarised): 16 s on 16 vCPUs (Intel Xeon).", "r²SCAN+rVV10 relaxation, 2 runs (52 atoms): 28 s (80 k-points, 2 steps) and 31 s (16 k-points, 12 steps) on 16 vCPUs (Intel Xeon).", "r²SCAN+rVV10 single point with band energies, 3 runs (52 atoms, 24 k-points): from 20 s (bands at 17 k-points) to 40 s (bands at 62 k-points) on 16 vCPUs (Intel Xeon), summing to 85 s.", "Together these used 45 vCPU-minutes."]}}